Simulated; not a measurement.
{"series": "Hf(CH3NCH2)(N(CH3)2)3*, on the clean faces of conductors", "what_changes": "the face", "about": "These values are gathered from the members' own records, and the series may have further members that aren't given here. A pair of members is compared in the methods that have both. The methods disagree on it if two put it in opposite orders, each by more than any stated margin, and it's otherwise too close to tell if one is within that margin. Signs are counted likewise. A percentage is null where the mean size is within the margin. Agreement between methods doesn't show that they're right.", "quantities": [{"quantity": "the energy of Hf(solid) + 8 CH4(g) + 4 NH3(g) → Hf(CH3NCH2)(N(CH3)2)3* + 10.5 H2(g), in eV", "methods_and_checks": ["Plane-wave PAW DFT. rev-vdW-DF2 made the structures and vibrations, from starts that learned potentials proposed, and r²SCAN+rVV10, optB88-vdW and RPBE are single points on those structures. optB88-vdW is close kin to rev-vdW-DF2, so their agreement shows little, and RPBE has no dispersion, so it binds large fragments too weakly. A star marks what is adsorbed. Each fragment is alone in its cell on a clean face, where a film that grows is crowded and rough. Energies are electronic, with no zero-point energy unless they say so. Against 9 binding energies of H, O and small molecules on Ru, Rh and Ir, derived from measurements, the mean absolute error was 0.33 eV (29% of the mean size) in rev-vdW-DF2, 0.49 (43%) in r²SCAN+rVV10, 0.33 (29%) in optB88-vdW and 0.29 (25%) in RPBE. In rev-vdW-DF2, all of them were too strong. RPBE's error is mostly that of NH₃ and two alkanes, which it binds too weakly or not at all. In rev-vdW-DF2, 7 differences between them of over 0.2 eV (0.61 on average) were 25% off, and 100% had the right sign. So rev-vdW-DF2 missed our pass mark (0.2 eV and 25%, with differences under 50% off and 85% right in sign). Trends between faces are barely tested. No measured case had a halogen, a precursor or a large ligand, or was on Mo or a compound. In all 26 whole reactions that were checked against tabulated enthalpies (of metal halides, carbonyls and RuO₄), all four methods put the way from the gaseous precursor to the film too far uphill, by a mean 1.6 to 1.9 eV a molecule (47% to 57% of the mean size). Their spread doesn't show this error, and how it's shared among the steps is unknown."], "members": [{"member": "HfN(100)", "rev-vdW-DF2": 2.24, "r²SCAN+rVV10": 2.36, "optB88-vdW": 1.58, "RPBE": 7.07}, {"member": "HfSi(210)", "rev-vdW-DF2": 2.97, "r²SCAN+rVV10": 3.62, "optB88-vdW": 2.56, "RPBE": 7.78}], "agreement": {"margin": 0.05, "all methods but RPBE": {"on_each_member's_sign": {"agree": 2, "disagree": 0}, "on_each_pair's_order": {"agree": 1, "disagree": 0}}, "all methods": {"on_each_member's_sign": {"agree": 2, "disagree": 0}, "on_each_pair's_order": {"agree": 1, "disagree": 0}}, "r²SCAN+rVV10 against rev-vdW-DF2": {"on_each_member's_sign": {"agree": 2, "disagree": 0}, "on_each_pair's_order": {"agree": 1, "disagree": 0}, "mean_difference": 0.385, "mean_absolute_difference_as_percent_of_the_mean_size": 14.8, "mean_absolute_difference_in_changes_between_members_as_percent_of_their_mean_size": 72.6}, "optB88-vdW against rev-vdW-DF2": {"on_each_member's_sign": {"agree": 2, "disagree": 0}, "on_each_pair's_order": {"agree": 1, "disagree": 0}, "mean_difference": -0.535, "mean_absolute_difference_as_percent_of_the_mean_size": 20.5, "mean_absolute_difference_in_changes_between_members_as_percent_of_their_mean_size": 34.2}, "RPBE against rev-vdW-DF2": {"on_each_member's_sign": {"agree": 2, "disagree": 0}, "on_each_pair's_order": {"agree": 1, "disagree": 0}, "mean_difference": 4.82, "mean_absolute_difference_as_percent_of_the_mean_size": 185.0, "mean_absolute_difference_in_changes_between_members_as_percent_of_their_mean_size": 2.7}}}]}